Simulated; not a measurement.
{"title": "Al(CH₃)₃(g) → Al(CH₃)₂* + CH₃*, at two neighbouring atoms of a step's edge (bare Si and bare Si) on otherwise H-covered 4H-SiC(000-1) with bilayer steps", "sort": "dissociative adsorption", "process": "epitaxy on 4H-SiC from the vapour, or its doping, pretreatment or contamination", "equation": "Al(CH₃)₃(g) → Al(CH₃)₂* + CH₃*", "surface": "H-covered 4H-SiC(000-1) with bilayer steps: the face that ends in C, with a strip of the top bilayer, four zigzag chains wide, that runs along ⟨11-20⟩ and repeats every eight. The slab is two atomic layers thinner between the strips. The site is at the edge that ends in atoms with one dangling bond each. At the other edge, a top atom of Si is bonded to the lower terrace, and one of C bears two H. The terraces are far narrower than an off-axis wafer's, and only one of the polytype's two sorts of bilayer is on top. Each dangling bond bears H, except at the reacting site. The site is two neighbouring atoms of a step's edge (Si and Si), which are bare. What it costs to uncover a site isn't counted. In the equation, * marks a group on the surface.", "molecules": ["trimethylaluminium"], "series": [{"series": "dissociative adsorption, as the face changes (reaction: Al(CH₃)₃(g) → Al(CH₃)₂* + CH₃*; crystal: 4H-SiC; cover of the other sites: H)", "what_changes": "the face", "here": "(000-1) with bilayer steps, at two neighbouring atoms of a step's edge (bare Si and bare Si)"}, {"series": "dissociative adsorption, as the reaction changes (crystal: 4H-SiC; face: (000-1) with bilayer steps; cover of the other sites: H; at two neighbouring atoms of a step's edge (bare Si and bare Si))", "what_changes": "the reaction", "here": "Al(CH₃)₃(g) → Al(CH₃)₂* + CH₃*"}, {"series": "dissociative adsorption, as the site changes (reaction: Al(CH₃)₃(g) → Al(CH₃)₂* + CH₃*; crystal: 4H-SiC; face: (000-1) with bilayer steps; cover of the other sites: H)", "what_changes": "the site", "here": "at two neighbouring atoms of a step's edge (bare Si and bare Si)"}], "method": {"slab": "The slab has 6 atomic layers, and was built at the bulk's r²SCAN+rVV10 lattice constants. Its lowest two layers are held, as is the underside's ending of H. The top's reconstruction and cover were chosen, and weren't tested against others. For this record DFT relaxed all but the 96 held atoms of the slab's 230 (Si₈₀C₈₀H₇₀), in a periodic cell of 12.30 by 21.30 Å at 90° (2.62 nm²) that is 22.5 Å high.", "dft": "Plane-wave PAW DFT in our DFT code, with a cutoff of 510 eV (around which the plane waves fade out), the single k-point (0.25, 0.25), Gaussian smearing of 0.02 eV and a dipole correction. Each gas is one molecule in a box, at the same cutoff. Structures were converged on r²SCAN+rVV10's own forces, to 0.03 eV/Å unless a doubt says otherwise, by our optimiser, in which a learned potential only chooses the next point. Each energy is then a single point with a search for lower electronic states, magnetic ones included. The values in HSE06-D3(BJ), rev-vdW-DF2, RPBE and ωB97M-V are such single points on r²SCAN+rVV10's structures, and not those methods' own minima or saddles. RPBE has no dispersion term, so can put a state that dispersion binds, as it does a large adsorbed molecule, far too high.", "search": "Paths were searched with the potential PET-MAD (PET-MAD-S 1.6, learned from r²SCAN without spin), with D3(BJ) added. From 2 choices of reacting atoms it relaxed 105 poses with the bonds half made, tried to climb from 13 of them to saddles, and drove the bonds from 10 other starts, and found 14 paths, repeats included. 3 of the lowest paths were then tried in DFT. The record gives one that runs downhill from the gas if there is one, and otherwise the lowest, preferring those without side reactions. A lower path, or another reaction altogether, may exist. Any barrier between the gas and the path's start wasn't searched for in DFT.", "warnings": "The optimiser's points go through the program's interface for dynamics, which can warn of a trajectory's energy whenever the search jumps to an unrelated structure. A real change of electronic state at a given structure shows against its single point, and is then listed as a doubt."}, "known_errors": ["This sort of step missed our check against measurements. Against 3 measured activation energies of hydrides' and HCl's sticking on Si(001) and Ge(001), with zero-point terms added and the lowest of our mechanisms for each, r²SCAN+rVV10 was off by 0.33 eV on average (98% of their mean size), and too low in each. On the same structures the error was 0.26 eV (77%) in HSE06-D3(BJ), 0.21 eV (62%) in rev-vdW-DF2, 0.19 eV (57%) in RPBE. An apparent activation energy of sticking is only a rough measure of the saddle's energy from the gas.", "In 94 random steps of this kind, a second search with two to four times the tries found a path more than 0.1 eV lower, or one with no barrier, in 6, where barriers averaged 1.0 eV. Six slower ones hadn't ended, and neither search can find a mechanism that wasn't among its routes.", "On our structures, mostly of non-metals, VASP's single points repeated 133 of r²SCAN+rVV10's barriers to 0.008 eV on average (1% of their mean size), and 159 reaction energies to 0.012 eV (1%). A finer k-mesh moved such values by under 0.01 eV on average (under 1%), and by 0.17 eV at most.", "Energies are electronic ones, extrapolated to no smearing, with no zero-point, thermal or entropy terms and no spin–orbit coupling. They hold for this slab and coverage, and the slab's size wasn't varied for this case."], "doubts": ["Some of these results are doubtful; see the notes after them."], "reacting_bonds": {"site_and_mechanism": "Al(CH₃)₂ goes to a surface Si atom and CH₃ to the other", "bonds_to_form": ["Al231–Si18", "C232–Si19"], "bonds_to_break": ["Al231–C232"]}, "outcome": "No barrier was found along this path. DFT followed it downhill to the reacted state. It starts 1.52 eV below the reactants apart, with the gas's nearest atom 1.9 Å from one of the surface's. That took a rough scan of the bonds' lengths out of a shallow minimum, which rose by no more than 0.03 eV.", "values": [{"quantity": "barrier from the path's start to its end", "definition": "No saddle was found, in r²SCAN+rVV10. The other methods didn't test that.", "eV": {"r²SCAN+rVV10": 0.0}}, {"quantity": "adsorption energy", "definition": "The energy of the path's start less that of the reactants apart. It's negative where the gas binds, before it reacts. Only places near the reacting sites were searched.", "eV": {"r²SCAN+rVV10": -1.52, "HSE06-D3(BJ)": -1.86, "rev-vdW-DF2": -1.57, "RPBE": -0.49, "ωB97M-V": -1.93}, "agreement": "The slab's 4 methods with dispersion agree on the sign, and span 0.41 eV, or 27% of r²SCAN+rVV10's value. RPBE, without dispersion, has the same sign as r²SCAN+rVV10."}, {"quantity": "reaction energy", "definition": "The energy of the path's end less that of the reactants apart. It's negative where the step releases energy. The product is the minimum in which this path ends, and may not be the lowest.", "eV": {"r²SCAN+rVV10": -2.92, "HSE06-D3(BJ)": -3.32, "rev-vdW-DF2": -2.92, "RPBE": -1.8, "ωB97M-V": -3.44}, "agreement": "The slab's 4 methods with dispersion agree on the sign, and span 0.52 eV, or 18% of r²SCAN+rVV10's value. RPBE, without dispersion, has the same sign as r²SCAN+rVV10."}], "notes": ["RPBE's values are less sure, since the program warned of the surface before the step (changed order)."], "states": {"about": "All of these are r²SCAN+rVV10's, unless a key names another method. An atom's number is its place in the cell, and a bonded neighbour is any atom within about 1.3 times the sum of the covalent radii, which at a saddle can be a mere contact. Energies count from the surface before the step, with any arriving gas far away. Stiff vibrations are the harmonic ones above 1300 cm⁻¹, of the atoms around the reacting bonds alone. Atoms' moments are Hirshfeld's. A slab's gap and edges are those of the whole thin slab at its k-points, surface states and underside included, so they aren't the material's own. Those points omit Γ, so they can overstate even the slab's gap, and serve only to compare states. Where a molecule has no bound empty level, its LUMO is a state of its box. The dipole is the whole cell's, and is positive where its positive end is on top.", "in_order": [{"state": "the surface before the step", "is": "a minimum", "bonded_neighbours_Å": {"Si18": "C1 1.87, C2 1.87, C46 1.88", "Si19": "C3 1.87, C2 1.87, C47 1.88"}, "bader_charges_e": {"Si18": 2.15, "Si19": 2.14}, "moments_muB": {"cell": 2.0, "Si19": 0.6, "Si18": 0.6, "C2": 0.11}, "gap_eV": {"r²SCAN+rVV10": 1.71, "HSE06-D3(BJ)": 2.13}, "band_edges_from_the_vacuum_eV": {"r²SCAN+rVV10": {"highest_filled": -3.64, "lowest_empty": -1.94}, "HSE06-D3(BJ)": {"highest_filled": -3.94, "lowest_empty": -1.81}}, "dipole_e_Å": 2.48}, {"state": "the arriving gas", "is": "a molecule of AlC₃H₉", "lengths_Å": {"Al231–C232": 1.95}, "stiff_vibrations_per_cm": [1443, 1447, 3010, 3071, 3097], "bonded_neighbours_Å": {"Al231": "C240 1.95, C236 1.95, C232 1.95", "C232": "H234 1.09, H235 1.09, H233 1.10, Al231 1.95"}, "bader_charges_e": {"Al231": 2.35, "C232": -0.75}, "homo_lumo_gap_eV": {"r²SCAN+rVV10": 5.76, "HSE06-D3(BJ)": 6.41}}, {"state": "the path's start", "is": "a minimum", "energy_eV": -1.52, "lengths_Å": {"Al231–Si18": 2.53, "C232–Si19": 2.55, "Al231–C232": 2.07}, "stiff_vibrations_per_cm": [1418, 1481, 2673, 3024, 3084], "bonded_neighbours_Å": {"Si18": "C1 1.90, C2 1.93, C46 1.94, Al231 2.53", "Si19": "C2 1.81, C3 1.82, C47 1.84, H234 1.87", "Al231": "C236 1.99, C240 2.00, C232 2.07, Si18 2.53", "C232": "H235 1.09, H233 1.10, H234 1.13, Al231 2.07"}, "bader_charges_e": {"Si18": 1.49, "Si19": 2.79, "Al231": 2.31, "C232": -0.57, "sum over the atoms from the gas": -0.06}, "gap_eV": {"r²SCAN+rVV10": 2.52, "HSE06-D3(BJ)": 3.14}, "dipole_e_Å": 2.03, "other_bonds_since_the_reactants": "Si19–H234 formed"}, {"state": "the path's end", "is": "a minimum", "energy_eV": -2.92, "lengths_Å": {"Al231–Si18": 2.46, "C232–Si19": 1.9, "Al231–C232": 3.27}, "stiff_vibrations_per_cm": [1454, 1465, 2991, 3076, 3107], "bonded_neighbours_Å": {"Si18": "C1 1.89, C2 1.89, C46 1.90, Al231 2.46", "Si19": "C2 1.87, C3 1.87, C47 1.90, C232 1.90", "Al231": "C236 1.96, C240 1.97, Si18 2.46", "C232": "H234 1.09, H233 1.09, H235 1.10, Si19 1.90"}, "bader_charges_e": {"Si18": 1.53, "Si19": 2.9, "Al231": 2.19, "C232": -0.72, "sum over the atoms from the gas": -0.11}, "gap_eV": {"r²SCAN+rVV10": 3.25, "HSE06-D3(BJ)": 3.86}, "dipole_e_Å": 2.44}]}, "structures": {"about": "Positions in Å of the reacting groups and the atoms that hold them, with the vacuum along +z. The slab is periodic in its plane, so two bonded atoms may be printed a cell apart. The minima and saddles are r²SCAN+rVV10's.", "the path's start": "C1 1.54 9.74 13.13; C2 4.61 9.78 13.12; C3 7.70 9.73 13.13; Si18 3.07 8.75 12.58; Si19 6.14 9.06 12.47; C46 3.07 8.86 10.65; C47 6.15 8.88 10.64; Al231 3.64 6.85 14.14; C232 5.69 7.01 13.91; H233 6.36 6.14 14.01; H234 5.85 7.26 12.82; H235 6.10 7.79 14.56; C236 3.10 4.95 13.98; H237 3.04 4.52 14.99; H238 2.12 4.78 13.52; H239 3.83 4.35 13.43; C240 3.12 7.68 15.88; H241 3.54 7.13 16.72; H242 3.42 8.72 16.00; H243 2.03 7.65 16.01", "the path's end": "C1 1.53 9.77 13.12; C2 4.62 9.77 13.12; C3 7.70 9.76 13.13; Si18 3.07 8.84 12.55; Si19 6.15 8.87 12.57; C46 3.07 8.87 10.64; C47 6.15 8.86 10.67; Al231 2.97 6.93 14.09; C232 6.18 7.25 13.56; H233 7.19 6.85 13.68; H234 5.55 6.43 13.21; H235 5.84 7.53 14.57; C236 2.91 4.97 13.97; H237 2.87 4.53 14.98; H238 2.03 4.61 13.43; H239 3.78 4.55 13.46; C240 2.88 7.63 15.93; H241 3.61 7.12 16.57; H242 3.05 8.71 16.02; H243 1.90 7.41 16.36"}, "notes_on_the_results": {"doubts": ["The total spin changes between the reactants apart and the path's start. The crossing between the spin states wasn't calculated, and may lie higher or slow the step.", "The single point of the surface before the step has a force of 0.11 eV/Å, where the run that made its structure had 0.02.", "The program warned of the electronic state or energy of the surface before the step (changed order)."]}, "run_times": ["relaxations with the learned potential PET-MAD and D3(BJ) (230 atoms): 50 s on 8 vCPUs (Intel Xeon).", "r²SCAN+rVV10 relaxation in our DFT code, with the learned potential PET-MAD choosing the steps, 7 runs (230 to 243 atoms): 86 to 530 s each on 16 vCPUs (AMD EPYC).", "r²SCAN+rVV10 single point in our DFT code, with a search for lower electronic states, 9 runs (230 to 243 atoms): 238 to 395 s each on 16 vCPUs (AMD EPYC).", "search for the step's paths with the learned potential PET-MAD and D3(BJ) (243 atoms): 5,539 s on 16 vCPUs (AMD EPYC).", "r²SCAN+rVV10 relaxation of a molecule in our DFT code, with the learned potential PET-MAD choosing the steps (13 atoms): 23 s on 8 vCPUs (AMD EPYC).", "r²SCAN+rVV10 single point of a molecule in our DFT code, with a search for lower electronic states (13 atoms): 24 s on 8 vCPUs (AMD EPYC).", "r²SCAN+rVV10 search for saddles and their ends in our DFT code, with the learned potential PET-MAD choosing the steps (243 atoms): 3,877 s on 16 vCPUs (AMD EPYC).", "rev-vdW-DF2 single point of a molecule in our DFT code, with a search for lower electronic states (13 atoms): 16 s on 8 vCPUs (AMD EPYC).", "RPBE single point of a molecule in our DFT code, with a search for lower electronic states (13 atoms): 10 s on 8 vCPUs (AMD EPYC).", "HSE06-D3(BJ) single point of a molecule in our DFT code, with a search for lower electronic states (13 atoms): 24 s on 8 vCPUs (AMD EPYC).", "ωB97M-V single point of a molecule in our DFT code, with a search for lower electronic states (13 atoms): 51 s on 8 vCPUs (AMD EPYC).", "rev-vdW-DF2 single point in our DFT code, with a search for lower electronic states (230 atoms): 230 s on 16 vCPUs (AMD EPYC).", "RPBE single point in our DFT code, with a search for lower electronic states (230 atoms): 151 s on 16 vCPUs (AMD EPYC).", "HSE06-D3(BJ) single point in our DFT code, with a search for lower electronic states (230 atoms): 31 s on one H200.", "ωB97M-V single point in our DFT code, with a search for lower electronic states (230 atoms): 98 s on one H200.", "rev-vdW-DF2 single points on 2 structures in our DFT code, with a search for lower electronic states (243 atoms): 303 s on 16 vCPUs (AMD EPYC).", "RPBE single points on 2 structures in our DFT code, with a search for lower electronic states (243 atoms): 191 s on 16 vCPUs (AMD EPYC).", "HSE06-D3(BJ) single points on 2 structures in our DFT code, with a search for lower electronic states (243 atoms): 56 s on one H200.", "ωB97M-V single points on 2 structures in our DFT code, with a search for lower electronic states (243 atoms): 172 s on one H200.", "r²SCAN+rVV10 force constants by finite differences in our DFT code, 3 runs (230 to 243 atoms): 1,494 to 1,942 s each on 16 vCPUs (AMD EPYC).", "r²SCAN+rVV10 force constants by finite differences in our DFT code (13 atoms): 178 s on 8 vCPUs (AMD EPYC)."]}